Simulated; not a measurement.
{"formula": "HfZr2Ni3PdAs4", "space_group": "Pm", "property": "plasma frequency and Fermi velocity", "method": {"name": "r²SCAN", "program": "The DFT code and BoltzTraP2 26.3.1", "known_error": "In our tests on 28 metals, its plasma frequencies missed the measured ones by 13% in the median and were mostly too high, most of all in the magnets Fe and FeSn, at 1.7 and 2.6 times the measured."}, "notes": ["BoltzTraP2 interpolated the bands from 819 irreducible k-points. The sums over the Fermi surface are at 300 K, without spin–orbit coupling. The plasma frequency is Drude's, unscreened. All electrons are taken to have one mean free path λ, which isn't calculated. Correlations that make electrons heavier are left out."], "caution": "Some of these results are doubtful; see the notes after them.", "structure": {"cell": {"a": 6.476, "b": 3.83, "c": 7.325, "beta": 90.62}, "sites": [["Hf", "1a", 0, 0, 0], ["Zr", "1b", 0.0536, 0.5, 0.3726], ["Zr", "1b", 0.5459, 0.5, 0.5132], ["Ni", "1a", 0.3693, 0, 0.2493], ["Ni", "1b", 0.1457, 0.5, 0.7545], ["Ni", "1b", 0.6595, 0.5, 0.1366], ["Pd", "1a", 0.8805, 0, 0.6296], ["As", "1a", 0.2729, 0, 0.5865], ["As", "1a", 0.7492, 0, 0.2998], ["As", "1b", 0.2935, 0.5, 0.0603], ["As", "1b", 0.7483, 0.5, 0.8306]], "relaxed_in": "r²SCAN", "starting_structure": "a calculated one from the Open Quantum Materials Database"}, "values": {"plasma_frequency_eV": 1.1, "rms_fermi_velocity_1e5_m_per_s": 2.28, "resistivity_times_mean_free_path_1e-16_ohm_m2": 98.9, "lowest_plasma_frequency_eV": 0.74, "highest_plasma_frequency_eV": 1.3, "resistivity_times_mean_free_path_along_best_axis_1e-16_ohm_m2": 69.1, "resistivity_times_mean_free_path_along_worst_axis_1e-16_ohm_m2": 204}, "ground_state": {"method": "r²SCAN", "program": "dft", "energy_above_hull_meV_per_atom": 47, "magnetic_order": "none"}, "notes_on_the_results": {"notes": ["The plasma frequency is 1.30 eV along b, 1.19 at 13° from the normal to the ab plane and 0.74 at 13° from a, with a root mean square of 1.10. On their own k-mesh, these sums have 0.15 states per eV and atom at the Fermi level.", "The resistivity times λ is 69.1 × 10⁻¹⁶ Ω m² along b, 91.4 at 14° from the normal to the ab plane and 204 at 14° from a, with a harmonic mean of 98.9.", "In this method it has few carriers, whose number rests on a slight overlap of the bands, so these figures are only rough."]}, "run_times": {"this_property": ["r²SCAN single point with band energies, 5 runs (11 atoms, 240 k-points): from 29 s (bands at 120 k-points) to 89 s (bands at 320 k-points) on 16 vCPUs, summing to 4.4 min.", "BoltzTraP2, band interpolation and Boltzmann transport, 3 runs (11 atoms, 4 bands): from 2 s (120 irreducible k-points) to 3 s (819 irreducible k-points) on 4 vCPUs (AMD EPYC), summing to 7 s.", "Together these used 71 vCPU-minutes."]}}